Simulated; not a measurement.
{"formula": "La8Te4SeS3", "space_group": "R-3m", "property": "Bader charges", "method": {"name": "r²SCAN+rVV10, with Bader's analysis of the density", "program": "our DFT code", "known_error": "In our tests on over 100 crystals, our DFT code's and VASP's mean charges of an element differed by 0.01 e in the median, and by about 0.3 e at most, in perchlorates, where our DFT code's match a calculation with all the electrons."}, "notes": ["A Bader charge is not an oxidation state: in a salt it's usually smaller, and in an alloy it also counts how the atoms share the space.", "Our own script averages the atoms' charges, and gives any maximum of the density on a bond between two like atoms of a non-metal or metalloid to those atoms.", "Electrons between the atoms, as in an electride, count as an atom's unless the density has a maximum there.", "The values leave out spin–orbit coupling."], "structure": {"cell": {"a": 8.683, "c": 21.847}, "sites": [["La", "6c", 0, 0, 0.2369], ["La", "18h", 0.1628, 0.8372, 0.0954], ["Te", "3a", 0, 0, 0], ["Te", "9e", 0.5, 0, 0], ["Se", "3b", 0, 0, 0.5], ["S", "9d", 0.5, 0, 0.5]], "relaxed_in": "r²SCAN+rVV10", "starting_structure": "a calculated one from the Alexandria database"}, "values": {"mean_charges_e": {"La": 1.5, "Te": -1.37, "Se": -1.57, "S": -1.65}, "mean_basin_volumes_Å3": {"La": 23.9, "Te": 41.5, "Se": 32.0, "S": 28.7}}, "ground_state": {"method": "r²SCAN+rVV10", "program": "our DFT code", "energy_above_hull_meV_per_atom": 4, "magnetic_order": "none"}, "run_times": {"this_property": ["Our DFT code, r²SCAN+rVV10 single point with Bader charges (16 atoms, 448 k-points): 34 s on 16 vCPUs (AMD EPYC)."]}}